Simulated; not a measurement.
{"property": "migration barrier of a dopant or an impurity", "host": "Si", "host_structure": "diamond-cubic", "guest": "K", "defect": "interstitial K", "charge": 1, "unpaired_electrons": 0, "choice_of_charge": "Only this charge was tried. It needn't be the stable one at a given Fermi level.", "definition": "The highest point of the lowest path that was found on which the guest can travel without end in at least one direction, counted from the defect's lowest form (a form is a relaxed local minimum), at a fixed charge and spin. As for diffusion in equilibrium, the path needn't pass through that form, though a guest that starts there has to get out of it first. The guest may take a host atom's site while that atom stays beside it (within 3.3 Å for the lowest form, unless the path has a lower one, and about 4.7 Å on the way, or 0.3 Å more in the larger cell). It leaves out the energy to form the defect, and any trapping at others.", "method": "Plane-wave PAW DFT in our DFT code, on the host's r²SCAN lattice, with the supercell fixed and all atoms free. Forms were relaxed from many starts and joined by climbing-image elastic bands, in r²SCAN at 420 eV, in 64 sites with 2×2×2 k-points. The search then went on from its low forms and hops in 216 sites with one mean-value k-point. In all it took 57 relaxations and 49 bands in r²SCAN. r²SCAN's barrier is from single points on the deciding structures, at 520 eV with 2×2×2 k-points. HSE06's adds to each of those the change from r²SCAN to HSE06 in the 64-site cell, where both relaxed the forms and the bands. HSE06 had no search of its own. The barrier has no spin polarisation. Single points at 420 eV, with the searches' k-points, then tested the lowest form and the highest saddle against r²SCAN's triplet and, if that lay under 2.5 eV above, against a start with opposite spins. Warnings about magnetism can come from those. A charged cell has a uniform background, and no correction, which would nearly cancel in a barrier. There is no zero-point, thermal, spin–orbit or added dispersion term.", "known_errors": "Against measured barriers of interstitials, r²SCAN missed 13 in covalent semiconductors, mostly silicon, by 0.11 eV on average (at worst 0.75 too low); 5 of H, Li and He in TiO₂, SnO₂ and In₂O₃ by 0.42 eV on average (at worst 1.15 too low); and 10 loosely measured ones, most in nitrides, by 0.43 eV on average (at worst 1.15 too low). HSE06 did about as well. None was of a halogen or in HfO₂, ZrO₂ or Al₂O₃, and a measured barrier can include trapping or be along a harder direction. The search can miss a lower form or path. A second one, with other random starts and twice the effort, moved 3 of 97 barriers by over 0.1 eV. VASP, on the same structures, came within 0.02 eV of 18 r²SCAN barriers of closed-shell defects in hosts with a gap, on average, and 0.11 at worst.", "migration_barrier_eV": {"r2SCAN": 1.45, "HSE06": 1.5}, "r2SCAN_barrier_is_for_travel": "in all three dimensions", "directions": {"about": "These are r²SCAN's as relaxed, and those by extent count from form A. Directions and planes are in the conventional cell, and stand for their equivalents, which together may span more dimensions than one path does. All but the lowest had a lighter search, and so are upper bounds.", "r2SCAN_barriers_by_extent_of_travel_eV": {"in all three dimensions": 1.45}}, "path": {"about": "Structures and energies here are r²SCAN's as relaxed, before the final single points, and energies count from form A. A letter stands for all of a form's copies by symmetry, and a hop may be taken either way. Up to five of the lowest forms are listed, with those on the path. Other atoms than those named may lie well off their sites.", "forms": {"A": {"r2SCAN_energy_eV": 0.0, "is": "K between the sites. Nearest to the guest are 4 Si at 2.58 to 2.59 Å and 6 Si at 2.84 Å."}, "B": {"r2SCAN_energy_eV": 0.81, "is": "K between the sites, with a displaced Si atom 2.7 Å from it. Nearest to the guest are 2 Si at 2.70 to 2.71 Å and 4 Si at 2.93 to 3.22 Å."}, "C": {"r2SCAN_energy_eV": 2.03, "is": "K 1.0 Å from a site of Si, with a displaced Si atom 3.1 Å from it. Nearest to the guest are 2 Si at 2.87 to 2.89 Å and 7 Si at 3.13 to 3.35 Å."}}, "hops": [{"hop": 1, "between": ["A", "A"], "largest_moves": "K by 2.4 Å", "r2SCAN_energies_along_it_eV": [0.0, 0.55, 1.45, 0.97, 0.22, 0.0], "is_the_highest": true}], "a_sequence_of_hops_that_repeats": [1], "at_the_highest_saddle": "Nearest to the guest are 6 Si at 2.58 Å."}, "r2SCAN_as_relaxed_by_sites_in_the_supercell_eV": {"64": 1.51, "216": 1.45, "64, for the larger cell's form and saddle": 1.52}, "structures": {"about": "The cells are the host's r²SCAN ones. The atoms are those within 4.5 Å of the guest, in Å from it, as r²SCAN relaxed them. The saddle needn't lie beside the lowest form.", "space_group": "Fd-3m (227)", "conventional_cell_ang": [[5.444, 0.0, 0.0], [0.0, 5.444, 0.0], [0.0, 0.0, 5.444]], "supercell_ang": [[0.0, -16.332, 0.0], [-16.332, 0.0, 0.0], [0.0, 0.0, -16.332]], "lowest_form": ["K 0.00 0.00 0.00", "Si -1.49 -1.49 1.49", "Si 1.49 1.49 1.49", "Si 1.49 -1.49 -1.49", "Si -1.49 1.49 -1.49", "Si -2.84 0.00 0.00", "Si 0.00 2.84 0.00", "Si 0.00 0.00 -2.84", "Si 0.00 0.00 2.84", "Si 0.00 -2.84 0.00", "Si 2.84 0.00 0.00"], "highest_saddle": ["K 0.00 0.00 0.00", "Si 2.30 0.82 0.83", "Si 0.82 2.30 -0.83", "Si -0.82 -2.30 0.83", "Si -2.30 -0.82 -0.83", "Si 0.82 -0.82 2.30", "Si -0.82 0.82 -2.30", "Si 1.98 -1.98 -1.98", "Si -1.98 1.98 1.98", "Si 0.64 -0.64 -3.43", "Si -0.64 0.64 3.43", "Si 0.64 -3.43 -0.64", "Si -0.64 3.43 0.64", "Si 3.43 -0.64 -0.64", "Si -3.43 0.64 0.64"]}, "warnings_in_any_run_including_those_set_aside": {"cutoff_below_recommended": "The cutoff of 420 eV is below the recommended 500 eV.", "barrier_in_doubt": "The path is highest at an end point, so it has no barrier, to the accuracy of force_tolerance.", "neb_end_point": "The last end point has a residual force of 0.134 eV/Å, so the barrier from this end point is underestimated.", "lost_moment": "An atom or the cell lost its initial magnetic moment.", "changed_filling": "Electrons may have switched bands or orbitals since an earlier SCF run.", "excitonic_instability": "At image 1 and image 3: This calculation may have missed a lower-energy state that has a band gap or unpaired electrons."}, "run_times": ["a first look at one charge, with several r²SCAN relaxations side by side, in our DFT code (65 atoms): 153 s on 16 vCPUs (AMD EPYC).", "a stretch of the search, which is many r²SCAN relaxations and elastic bands, in our DFT code, 2 runs (65 to 217 atoms): 4,634 to 5,259 s each on 16 vCPUs (AMD EPYC).", "r²SCAN single point, in our DFT code, 2 runs (65 atoms): 34 to 44 s each on 16 vCPUs (AMD EPYC).", "r²SCAN single point, at the higher cutoff and on the finer mesh, in our DFT code, 3 runs (217 atoms): 136 to 222 s each on 16 vCPUs (AMD EPYC).", "relaxations in r²SCAN and then in HSE06, in our DFT code (65 atoms): 95 s on 16 vCPUs (AMD EPYC).", "elastic bands in r²SCAN and then in HSE06, with their ends' relaxations, in our DFT code, 2 runs (65 atoms): 359 to 1,361 s each on 16 vCPUs (AMD EPYC).", "HSE06 single point, in our DFT code (65 atoms): 69 s on 16 vCPUs (AMD EPYC).", "r²SCAN single points that test a closed shell against spin-polarised states, in our DFT code (217 atoms): 291 s on 16 vCPUs (AMD EPYC).", "r²SCAN and HSE06 single points that test a closed shell against spin-polarised states, in our DFT code, 2 runs (65 atoms): 430 to 502 s each on 16 vCPUs (AMD EPYC)."]}